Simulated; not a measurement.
{"formula": "La3Mg4Sn4", "space_group": "Immm", "property": "relaxed structure and formation energy", "method": {"name": "r²SCAN", "program": "dft", "known_error": "On alloys and other crystals with few anions or none in our tests, it missed measured formation enthalpies by 0.05 eV per atom and volumes by 1.5% on average. Its competing phases and elements may have used any of our builds. Put on one zero, their energies agreed within 0.13 meV per atom in nine of ten, but about one magnetic run in fifty ended in another state."}, "notes": ["The values with spin–orbit coupling rest on a further run, with no atom moved and the spins started along c. All the others leave it out.", "The hull is built from a list of measured and predicted phases of these elements, in the same method. Most of those were relaxed by a learned potential and then loosely by DFT, which in a few left the potential's cell as it was.", "The states at the Fermi level are averaged over about 0.1 eV.", "A label such as La1 counts that element's sites, in the structure's order.", "The formation energy is relative to double hcp La, hcp Mg and grey Sn.", "Our list of phases has no other structure of this formula, so none was compared.", "r²SCAN puts grey tin, the reference for Sn, about 0.1 eV per atom too far below white tin, the metal (against the real difference in Mehl et al., arXiv:2010.07168). So a metal's formation energy can be about 0.1 eV too high for each Sn atom, as our fit to measured intermetallics also finds, with a wide scatter. That changes its energy above the hull only where elemental Sn is a competing phase."], "caution": "Some of these results are doubtful; see the notes after them.", "structure": {"cell": {"a": 4.603, "b": 8.508, "c": 15.575}, "sites": [["La", "2a", 0, 0, 0], ["La", "4j", 0.5, 0, 0.3899], ["Mg", "8l", 0, 0.31, 0.3243], ["Sn", "4h", 0, 0.2183, 0.5], ["Sn", "4i", 0, 0, 0.2278]], "relaxed_in": "r²SCAN", "before_relaxation": {"source": "a calculated one from the Alexandria database", "space_group": "Immm", "cell": {"a": 4.775, "b": 7.873, "c": 15.974}, "sites": [["La", "2a", 0, 0, 0], ["La", "4j", 0.5, 0, 0.381], ["Mg", "8l", 0, 0.3064, 0.3294], ["Sn", "4h", 0, 0.1977, 0.5], ["Sn", "4i", 0, 0, 0.2174]]}}, "values": {"formation_energy_eV_per_atom": -0.632, "energy_above_hull_meV_per_atom": 37, "cohesive_energy_eV_per_atom": 3.51, "band_gap_eV": 0.0, "states_at_fermi_level_per_eV_per_atom": 0.4, "unenhanced_sommerfeld_coefficient_mJ_per_K2_per_mol_of_atoms": 0.95, "density_g_per_cm3": 5.38, "volume_Å3_per_atom": 27.73, "magnetic_order": "ferromagnetic", "kind_of_order_is_decided_in_this_method": true, "net_moment_μB_per_formula_unit": 0.7, "formation_energy_with_spin_orbit_eV_per_atom": -0.635, "band_gap_with_spin_orbit_eV": 0.0, "states_at_fermi_level_with_spin_orbit_per_eV_per_atom": 0.4, "dimensions_of_bonding": 3, "is_polar": false, "nearest_neighbours_Å": {"Mg–Sn": 2.85, "La–Sn": 3.32}, "neighbours": {"La1": "6 Sn (4 at 3.32 and 2 at 3.55 Å) and 8 Mg at 3.92 Å", "La2": "6 Sn at 3.42 Å, 1 La at 3.43 Å and 6 Mg (4 at 3.65 and 2 at 3.71 Å)", "Mg": "4 Sn (1 at 2.85, 2 at 2.93 and 1 at 3.04 Å), 3 Mg (1 at 3.23 and 2 at 3.42 Å) and 5 La (2 at 3.65, 1 at 3.71 and 2 at 3.92 Å)", "Sn1": "2 Mg at 2.85 Å (148° apart) and 6 La (2 at 3.32 and 4 at 3.42 Å)", "Sn2": "6 Mg (4 at 2.93 and 2 at 3.04 Å) and 3 La (2 at 3.42 and 1 at 3.55 Å)"}, "shortest_distances_of_other_pairs_Å": {"Sn–Sn": 3.71}, "lowest_mixture_of_other_formulas": [{"formula": "La4Mg7Sn6", "space_group": "C2/m", "share_of_atoms": 0.386, "formation_energy_eV_per_atom": -0.622, "structure_is_by_analogy": true}, {"formula": "La4Mg5Sn6", "space_group": "Cmc2_1", "share_of_atoms": 0.341, "formation_energy_eV_per_atom": -0.69, "structure_is_from": "Alexandria"}, {"formula": "LaMgSn", "space_group": "I4/mmm", "share_of_atoms": 0.273, "formation_energy_eV_per_atom": -0.706, "structure_is_by_analogy": true}], "energy_above_that_mixture_meV_per_atom": 37}, "notes_on_the_results": {"notes": ["DFT reaches this structure both by itself and after a learned potential has taken the relaxation's first steps. No distortion of lower symmetry was looked for, except any that an order of spins or orbitals brings, so the crystal may be unstable against one.", "The relaxed crystal is itself among the listed phases, one from Alexandria.", "DFT often gives a metal weak moments that the real one lacks, so this one's may not be real."]}, "run_times": {"relaxation_and_ground_state": ["The learned potential PET-MAD, first guess at the structure, which DFT may not use (11 atoms): 11 s on 4 vCPUs (AMD EPYC).", "r²SCAN single point, 13 runs: from 5 s (11 atoms, 120 k-points, light settings) to 2.0 min (11 atoms, 120 k-points, spin-polarised, light settings) on 4 vCPUs, summing to 10 min.", "r²SCAN relaxation (11 atoms, 135 k-points, spin-polarised, 7 steps): 29 s on 16 vCPUs (AMD EPYC).", "r²SCAN relaxation, 4 runs (11 atoms): from 24 s (48 k-points, spin-polarised, 2 steps) to 1.7 min (48 k-points, spin-polarised, 7 steps) on 4 vCPUs (Intel Xeon), summing to 4.2 min.", "r²SCAN single point with band energies (11 atoms, 288 k-points, bands at 135 k-points, spin-polarised): 2.0 min on 4 vCPUs (Intel Xeon 6975P-C).", "r²SCAN single point with density of states (11 atoms, 80 k-points, 640-point k-mesh for the density of states, spin-polarised): 48 s on 4 vCPUs (AMD EPYC 9R45).", "r²SCAN+SOC single point with density of states (11 atoms, 80 k-points, 640-point k-mesh for the density of states): 26 min on 4 vCPUs (Intel Xeon Platinum 8488C).", "Together these used 3.0 vCPU-hours."]}}